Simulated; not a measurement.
{"formula": "MgHf4Pd15", "space_group": "P4/mmm", "property": "electric field gradients and quadrupole couplings", "method": {"name": "r²SCAN", "program": "our DFT code", "known_error": "In our tests on 74 crystals, 83 quadrupole couplings of various elements lay typically 10% from the measured ones, and within 25% four times in five, though small ones can be far off."}, "notes": ["The gradients are for atoms at rest. Vzz is the tensor's principal value of largest size. A coupling is the size of eQVzz/h, for the isotope's tabulated quadrupole moment Q (Stone, IAEA, INDC(NDS)-0833, 2021). A site's number counts its element's sites in the structure's order.", "Spin–orbit coupling is left out, which can move the gradients at and beside Hf. In our tests it moved some heavy elements' by next to nothing, and Bi's in Bi₂Se₃ by over half."], "caution": "Some of these results are doubtful; see the notes after them.", "values": {"sites": {"Mg": {"Vzz_1e21_V_per_m2": 0.22, "asymmetry": 0.0, "Vzz_axis": "along c", "isotope": "25Mg", "quadrupole_coupling_size_MHz": 1.08, "highest_NQR_line_MHz": 0.323}, "Hf1": {"Vzz_1e21_V_per_m2": null}, "Hf2": {"Vzz_1e21_V_per_m2": null}, "Pd1": {"Vzz_1e21_V_per_m2": -6.2, "asymmetry": 0.0, "isotope": "105Pd", "quadrupole_coupling_size_MHz": 98.9, "highest_NQR_line_MHz": 29.7}, "Pd2": {"Vzz_1e21_V_per_m2": -9.36, "asymmetry": 0.04, "isotope": "105Pd", "quadrupole_coupling_size_MHz": 149, "highest_NQR_line_MHz": 44.8}, "Pd3": {"Vzz_1e21_V_per_m2": -9.74, "asymmetry": 0.0, "isotope": "105Pd", "quadrupole_coupling_size_MHz": 155, "highest_NQR_line_MHz": 46.6}, "Pd4": {"Vzz_1e21_V_per_m2": -9.32, "asymmetry": 0.0, "isotope": "105Pd", "quadrupole_coupling_size_MHz": 149, "highest_NQR_line_MHz": 44.6}, "Pd5": {"Vzz_1e21_V_per_m2": -9.14, "asymmetry": 0.19, "isotope": "105Pd", "quadrupole_coupling_size_MHz": 146, "highest_NQR_line_MHz": 43.4}, "Pd6": {"Vzz_1e21_V_per_m2": -9.04, "asymmetry": 0.04, "isotope": "105Pd", "quadrupole_coupling_size_MHz": 144, "highest_NQR_line_MHz": 43.3}}}, "structure": {"cell": {"a": 3.975, "c": 19.858}, "sites": [["Mg", "1a", 0, 0, 0], ["Hf", "2g", 0, 0, 0.1946], ["Hf", "2g", 0, 0, 0.3988], ["Pd", "1c", 0.5, 0.5, 0], ["Pd", "2e", 0, 0.5, 0.5], ["Pd", "2h", 0.5, 0.5, 0.2012], ["Pd", "2h", 0.5, 0.5, 0.4004], ["Pd", "4i", 0, 0.5, 0.1008], ["Pd", "4i", 0, 0.5, 0.3005]], "relaxed_in": "r²SCAN", "starting_structure": "a guess, made by putting other elements into another crystal's structure, and relaxing or resizing it with learned potentials"}, "ground_state": {"method": "r²SCAN", "program": "our DFT code", "energy_above_hull_meV_per_atom": 0, "magnetic_order": "none"}, "notes_on_the_results": {"notes": ["In 10²¹ V/m², Vzz comes out as −0.02 (asymmetry 0.00) at Hf1 and −0.1 (asymmetry 0.00) at Hf2. That isn't given as a value, since it changes much with the k-points.", "At Mg, a coarser mesh of k-points changes the gradient by 11%.", "The gradient at Pd1, Pd2, Pd3, Pd4, Pd5 and Pd6 is what is left of large parts that cancel. In our repeats of gradients over 0.3 × 10²¹ V/m² that passed our other checks, our DFT code's and VASP's sizes differed by over a quarter at 3 of 36 sites of Pd and 12 of 55 of Pt.", "At Pd1, Pd2, Pd3, Pd4, Pd5 and Pd6, a coarser mesh of k-points may change the gradient by up to a quarter, or by 0.04 × 10²¹ V/m² where it is small."]}, "run_times": {"this_property": ["Our DFT code, r²SCAN single point with electric field gradients, 2 runs (20 atoms): 25 s (576 k-points) and 32 s (324 k-points) on 16 vCPUs."]}}